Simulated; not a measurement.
{"formula": "SrCaAgTe3", "space_group": "Cmcm", "property": "electric field gradients and quadrupole couplings", "method": {"name": "r²SCAN+rVV10", "program": "dft", "known_error": "In our tests on 74 crystals, 83 quadrupole couplings of various elements lay typically 10% from the measured ones, and within 25% four times in five, though small ones can be far off."}, "notes": ["The gradients are for atoms at rest. Vzz is the tensor's principal value of largest size. A coupling is the size of eQVzz/h, for the isotope's tabulated quadrupole moment Q (Stone, IAEA, INDC(NDS)-0833, 2021). A site's number counts its element's sites in the structure's order.", "Spin–orbit coupling is left out, which can move the gradients at and beside Te. In our tests it moved some heavy elements' by next to nothing, and Bi's in Bi₂Se₃ by over half."], "caution": "Some of these results are doubtful; see the notes after them.", "values": {"sites": {"Ag": {"Vzz_1e21_V_per_m2": null}, "Sr": {"Vzz_1e21_V_per_m2": -2.33, "asymmetry": 0.38, "isotope": "87Sr", "quadrupole_coupling_size_MHz": 17.2, "highest_NQR_line_MHz": 2.83}, "Ca": {"Vzz_1e21_V_per_m2": -0.46, "asymmetry": 0.0, "Vzz_axis": "at 36° to its shortest bond (to Te)", "isotope": "43Ca", "quadrupole_coupling_size_MHz": 0.455, "highest_NQR_line_MHz": 0.098}, "Te1": {"Vzz_1e21_V_per_m2": 15.3, "asymmetry": 0.59}, "Te2": {"Vzz_1e21_V_per_m2": 25.7, "asymmetry": 0.29}}}, "structure": {"cell": {"a": 4.405, "b": 14.72, "c": 11.45}, "sites": [["Ag", "4c", 0, 0.4709, 0.25], ["Sr", "4c", 0, 0.7574, 0.25], ["Ca", "4a", 0, 0, 0], ["Te", "4c", 0, 0.0859, 0.25], ["Te", "8f", 0, 0.3518, 0.0615]], "relaxed_in": "r²SCAN+rVV10", "starting_structure": "a calculated one from the Alexandria database"}, "ground_state": {"method": "r²SCAN+rVV10", "program": "dft", "energy_above_hull_meV_per_atom": 106, "magnetic_order": "none"}, "notes_on_the_results": {"notes": ["In 10²¹ V/m², Vzz comes out as −0.17 (asymmetry 0.58) at Ag. That isn't given as a value, since it changes much with the k-points.", "Among the atoms of Ca, Vzz lies along 2 different directions.", "At Sr, Te1 and Te2, a coarser mesh of k-points may change the gradient by up to a quarter, or by 0.04 × 10²¹ V/m² where it is small."]}, "run_times": {"this_property": ["r²SCAN+rVV10 single point with electric field gradients, 2 runs (12 atoms): 20 s (288 k-points) and 35 s (576 k-points) on 16 vCPUs (Intel Xeon)."]}}